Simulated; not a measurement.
{"formula": "Na2CaP2S6·8H2O", "space_group": "C2/c", "property": "doping limits", "method": {"name": "r²SCAN+rVV10 supercells of the charged native defects, at one k-point, corrected for their size, and set against HSE06's band edges", "program": "VASP 6.6.1, with our DFT code for the band edges and the permittivity, and pydefect 0.10.1 for the correction", "known_error": "Where two crystals' limits differed by 0.75 eV or more, the one with the lower value had reached the higher measured carrier density in 26 of 26 p-type pairs, mostly against three oxides, and 36 of 47 n-type ones, and in wide gaps the limits can be too hopeful by 0.7 eV or more."}, "notes": ["A limit is the Fermi level at which the first of these native defects costs nothing, and says nothing of whether a dopant dissolves or is shallow.", "The remaining notes are on the crystal's structure and ground state.", "The gap in r²SCAN+rVV10 is typically 20 to 30% too narrow, by our tests."], "values": {"host_band_gap_eV": 4.47, "p_type_limit_above_valence_band_eV": null, "n_type_limit_below_conduction_band_eV": null, "growth_for_these_limits": "the one that needs the least gas"}, "structure": {"cell": {"a": 14.459, "b": 9.22, "c": 14.057, "beta": 115.59}, "sites": [["Na", "4c", 0.25, 0.25, 0], ["Na", "4e", 0, 0.1712, 0.25], ["Ca", "4e", 0, 0.7468, 0.25], ["H", "8f", 0.0384, 0.3098, 0.9726], ["H", "8f", 0.0535, 0.0218, 0.9197], ["H", "8f", 0.065, 0.0359, 0.6279], ["H", "8f", 0.0838, 0.4404, 0.9403], ["H", "8f", 0.145, 0.5026, 0.7994], ["H", "8f", 0.1375, 0.4378, 0.6971], ["H", "8f", 0.199, 0.0685, 0.8273], ["H", "8f", 0.2173, 0.215, 0.7826], ["P", "8f", 0.1999, 0.2368, 0.5426], ["O", "8f", 0.0074, 0.0422, 0.6469], ["O", "8f", 0.0818, 0.3335, 0.937], ["O", "8f", 0.0952, 0.4597, 0.7338], ["O", "8f", 0.1831, 0.1727, 0.8232], ["S", "8f", 0.0642, 0.326, 0.4471], ["S", "8f", 0.1885, 0.0209, 0.5653], ["S", "8f", 0.2222, 0.1633, 0.316]], "relaxed_in": "r²SCAN+rVV10", "starting_structure": "a measured one from the Crystallography Open Database"}, "ground_state": {"method": "r²SCAN+rVV10", "program": "our DFT code", "energy_above_hull_meV_per_atom": 12, "magnetic_order": "none"}, "notes_on_the_results": {"notes": ["The limits are from vacancies of Na, Ca, H, P, O and S; the vacancies of whole H₂O and P₂S₆ groups; interstitial Na, Ca, H, P, O and S; the antisites Na on H, Na on P, Na on O, Na on S, Ca on Na, Ca on H, Ca on P, Ca on O, Ca on S, H on Na, H on Ca, H on P, H on O, H on S, P on Na, P on Ca, P on H, P on O, P on S, O on Na, O on Ca, O on H, O on P, O on S, S on Na, S on Ca, S on H, S on P, S on O and Na on Ca. Of the sites of H and O, only three each were calculated. Net charges are in brackets, with any spin. The elements' usual charges are no guide here, so each is taken with its electrons paired at growing charges of both signs, up to one that is too great for it, and beyond 4 only as far as its ions' full charges lead. One that involves only Na or Ca keeps its usual charge, though. Unpaired electrons are tried where one of those states has a level for them. A listed state needn't be the defect's stable one anywhere in the gap, and at a high charge may include carriers that the host traps beside it. A defect that rebuilds its bonds in a way that wasn't calculated may cost less, which would make a limit too hopeful. No group was calculated as an interstitial. The supercell has 70 atoms, and its images lie 8.6 Å apart. There, at one mean-value k-point, away from Γ, VASP relaxed 668 defect structures with PBEsol, and then, with r²SCAN+rVV10, each defect's best at each charge that it held. A relaxation stops, often at its first step in the second functional, once it is predicted to gain under 4 meV more in the first or 8 meV in the second, and that gain is counted. One that runs out of steps may have up to 50 meV left. The size correction (after Kumagai and Oba) uses a static permittivity of 5.4 to 5.9 by axis.", "Aligned by the mean electrostatic potential, HSE06's valence-band top lies 0.42 eV below r²SCAN+rVV10's, and its conduction-band bottom 0.34 eV above r²SCAN+rVV10's, whose gap is 3.71 eV with the supercell's settings. HSE06 can make a gap this wide too narrow, and both limits too hopeful. In our tests the limits were up to 0.7 eV too hopeful in main-group oxides and nitrides, and the gaps fell shortest in salts, while those of titanates and a tantalate were about right. The chemical potentials are bounded by the crystal's competing phases, calculated in our DFT code with r²SCAN+rVV10 at 0 K, and by H₂ and O₂ at 1000 K and 1 bar, with free energies from CODATA and the NIST-JANAF tables. Any lower form of its own formula is ignored. These energies put the crystal 12 meV per atom above its competing phases of other formulas, which is within the functional's error, so it is taken as level with them, which narrows the chemical potentials' range or fixes them.", "p-type limit: not settled, since the atoms didn't settle around one form of H on O (+), which might pin first. The structures that did settle put it at 1.15 eV or more, counted from the valence-band top into the gap. With the Fermi level at that value, interstitial H (+) costs nothing. This is with chemical potentials, counted from the elements at 0 K, of −2.01 eV for Na, −4.84 eV for Ca, 0.00 eV for H, −0.46 eV for P, −3.29 eV for O and −0.53 eV for S, in equilibrium with solid H₂S from the Materials Project, solid CaHPO₄ from the Materials Project, solid Na₂HPO₄ from the Materials Project, solid NaH₂PO₄ from the Materials Project and solid Na₄P₂S₆ from the Materials Project. By these energies the crystal can't form from H₂ and O₂ at 1000 K and 1 bar (−0.71 eV for H and −1.10 eV for O), so the growth that needs the least of those gases is taken, whether or not it is the best. For p-type doping it is usually the worst.", "In that growth, with the Fermi level at the valence-band top, the formation energies, in the order in which the donors would pin it, are −1.15 eV for interstitial H (+), −1.14 eV for interstitial Na (+), −1.11 eV for Ca on Na (+), −1.09 eV for Na on O (+), −0.78 eV for H on S (+), −0.75 eV for H on O (+), −1.21 eV for the O vacancy (2+), −0.55 eV for Na on S (2+, spin 1/2), −0.13 eV for Na on S (+), −0.24 eV for the S vacancy (2+), −0.04 eV for P on O (+), 0.08 eV for P on H (2+), 0.16 eV for S on O (2+), 0.28 eV for P on O (3+), 0.22 eV for H on P (2+), 0.64 eV for O on S (2+), 0.64 eV for interstitial S (2+), 0.34 eV for Ca on H (+), 0.97 eV for P on S (2+, spin 1/2), 0.54 eV for the P vacancy (+), 1.92 eV for the P₂S₆ vacancy (3+, spin 1/2), 1.46 eV for S on Na (2+, spin 1/2), 0.78 eV for the H vacancy (+), 0.78 eV for the S vacancy (+, spin 1/2), 0.88 eV for interstitial S (+, spin 1/2), 0.99 eV for H on P (+, spin 1/2), 1.12 eV for P on S (+), 1.14 eV for S on H (+), 1.17 eV for P on H (+, spin 1/2), 1.23 eV for interstitial P (+), 1.28 eV for S on P (+), 1.59 eV for S on Na (+), 4.13 eV for the P₂S₆ vacancy (2+), 4.29 eV for O on Na (+), 4.74 eV for O on H (+) and 6.39 eV for O on P (+). Where a defect costs more at a greater charge, by these energies it never takes that charge with the Fermi level in the gap. For the P vacancy (3+), a lower form of the S vacancy (2+), the P₂S₆ vacancy (4+), interstitial Ca (2+), a lower form of interstitial P (+), interstitial P (3+), interstitial O (2+), interstitial O (4+), interstitial S (4+), Na on H (2+), Na on P (2+), Na on P (4+), Na on O (3+), a lower form of Na on S (+), Na on S (3+), Ca on H (3+), Ca on P (+), Ca on P (3+), Ca on O (2+), Ca on S (2+), Ca on S (4+), P on Na (2+), P on Na (4+), P on Ca (+), P on H (4+), a lower form of P on O (3+), P on O (5+), P on O (7+), P on O (2+), P on S (3+), a lower form of O on Na (+), O on Na (3+), O on P (3+), S on Na (3+), S on Ca (2+), S on H (3+), a lower form of S on O (2+) and S on O (+) there is only a rough estimate from PBEsol, by which each would pin the Fermi level later. Interstitial H (+) has 1 O at 0.97 Å, and one Na atom has moved 1.4 Å away from it.", "n-type limit: not settled, since the atoms didn't settle around H on Ca (−), which might pin first. The structures that did settle put it at 1.71 eV or more, counted from the conduction-band bottom into the gap. With the Fermi level at that value, Na on Ca (−) costs nothing. This is with chemical potentials, counted from the elements at 0 K, of −1.99 eV for Na, −4.80 eV for Ca, 0.00 eV for H, −0.49 eV for P, −3.29 eV for O and −0.53 eV for S, in equilibrium with solid H₂S from the Materials Project, solid CaHPO₄ from the Materials Project, solid Na₂HPO₄ from the Materials Project, solid Na₄P₂S₆ from the Materials Project and solid Ca₅(PO₄)₃(OH) from the Materials Project. By these energies the crystal can't form from H₂ and O₂ at 1000 K and 1 bar (−0.71 eV for H and −1.10 eV for O), so the growth that needs the least of those gases is taken, whether or not it is the best. For p-type doping it is usually the worst.", "In that growth, with the Fermi level at the conduction-band bottom, the formation energies, in the order in which the acceptors would pin it, are −1.71 eV for Na on Ca (−), −1.47 eV for the Na vacancy (−), −1.90 eV for H on Na (2−), −0.91 eV for interstitial H (−), −1.70 eV for the Ca vacancy (2−), −0.80 eV for H on O (−), −0.73 eV for the H vacancy (−), −1.26 eV for S on O (2−), −1.15 eV for the S vacancy (2−), −1.69 eV for the H vacancy (3−), −1.12 eV for the H₂O vacancy (2−), −1.37 eV for P on S (3−), −0.82 eV for Na on P (2−), −1.64 eV for Na on P (4−), −1.21 eV for the P vacancy (3−), −0.70 eV for O on S (2−), −0.90 eV for the S vacancy (3−, spin 1/2), −0.89 eV for Ca on P (3−), −1.17 eV for H on P (4−), −0.52 eV for Na on H (2−), −0.72 eV for H on P (3−, spin 1/2), −0.16 eV for the S vacancy (4−), −0.02 eV for P on S (−), 0.03 eV for H on Na (−, spin 1/2), 0.09 eV for the P vacancy (2−, spin 1/2), 0.22 eV for Ca on H (3−), 0.21 eV for S on P (2−, spin 1/2), 0.43 eV for Na on S (3−), 0.33 eV for P on Na (2−), 0.20 eV for the S vacancy (−, spin 1/2), 0.22 eV for interstitial P (−), 0.51 eV for Na on O (2−, spin 1/2), 0.31 eV for H on S (−), 0.69 eV for Na on S (2−, spin 1/2), 0.38 eV for P on O (−), 0.78 eV for P on H (2−), 0.53 eV for S on H (−), 0.54 eV for Na on H (−, spin 1/2), 1.21 eV for Ca on H (2−, spin 1/2), 2.26 eV for O on P (3−), 0.85 eV for O on S (−, spin 1/2), 0.90 eV for Na on S (−), 2.75 eV for O on H (3−), 0.98 eV for the P vacancy (−), 1.12 eV for S on P (−), 1.39 eV for Na on P (−, spin 1/2), 2.85 eV for Ca on O (2−), 1.46 eV for P on Na (−, spin 1/2), 3.14 eV for O on P (2−, spin 1/2), 3.36 eV for O on H (2−, spin 1/2), 1.82 eV for Ca on H (−), 2.41 eV for O on P (−), 2.87 eV for P on Ca (−), 3.43 eV for O on H (−) and 4.36 eV for O on Na (−). Where a defect costs more at a greater charge, by these energies it never takes that charge with the Fermi level in the gap. For a lower form of the H vacancy (3−), the P vacancy (5−), the O vacancy (2−), the O vacancy (4−), a lower form of the S vacancy (2−), a lower form of the S vacancy (4−), the H₂O vacancy (4−), interstitial H (3−), interstitial P (3−), interstitial P (2−), interstitial O (2−), interstitial O (4−), interstitial S (2−), interstitial S (4−), Na on H (4−), a lower form of Na on P (2−), a lower form of Na on P (4−), Na on P (3−), Na on O (−), Na on O (3−), a lower form of Na on S (3−), a lower form of Ca on H (−), a lower form of Ca on H (3−), Ca on P (−), Ca on P (2−), a lower form of Ca on O (2−), Ca on O (4−), Ca on O (−), Ca on S (2−), Ca on S (4−), H on Na (4−), H on Ca (3−), H on P (2−), H on O (3−), H on S (3−), P on Na (4−), P on Na (3−), a lower form of P on Ca (−), P on Ca (3−), a lower form of P on H (2−), P on H (4−), P on H (3−), P on H (5−), a lower form of P on O (−), P on O (3−), a lower form of P on S (3−), P on S (4−), a lower form of O on Na (−), O on Na (3−), O on Ca (2−), a lower form of O on H (−), a lower form of O on H (3−), a lower form of O on P (3−), O on P (5−), O on P (7−), a lower form of O on S (2−), O on S (4−), S on Na (−), S on Na (3−), S on Ca (2−), S on Ca (4−), a lower form of S on H (−), S on H (3−), S on P (3−), S on P (5−), S on P (7−), a lower form of S on O (2−) and S on O (4−) there is only a rough estimate from PBEsol, by which each would pin the Fermi level later. Na on Ca (−) has 8 O at 2.45 to 2.64 Å and 4 H at 2.94 Å, where Ca had 8 O at 2.42 to 2.50 Å and 4 H at 2.95 to 2.98 Å.", "The H vacancy (3+), the H vacancy (2+), the O vacancy (4+), the O vacancy (+), the O vacancy (3+), the S vacancy (4+), the S vacancy (3+), the H₂O vacancy (2+), the H₂O vacancy (+), interstitial H (3+), interstitial H (2+), interstitial P (5+), Na on H (4+), Na on H (3+), Ca on O (4+), Ca on O (3+), H on Na (2+), H on Na (+), H on Ca (+), H on P (4+), H on P (3+), H on O (3+), H on O (2+), H on S (3+), H on S (2+), P on Ca (3+), P on Ca (2+), P on S (5+), P on S (4+), O on Ca (2+), O on Ca (+), O on H (3+), O on H (2+), O on S (4+), O on S (+), O on S (3+), S on Ca (4+), S on Ca (3+), S on P (3+), S on P (2+), S on O (4+) and S on O (3+) are left out, since each doesn't hold that charge here, and takes electrons from the valence band or from distant atoms. The H vacancy (2−), the P vacancy (4−), the H₂O vacancy (−), the P₂S₆ vacancy (2−), H on Na (3−), H on O (2−), P on H (−), P on S (2−), O on Ca (4−), O on S (3−), S on H (2−) and S on O (−) are left out, since each doesn't hold that charge here, and gives electrons to the conduction band or to distant atoms. Whether a defect holds a charge was tested only in PBEsol or r²SCAN, so a state that is left out might be held with the Fermi level between r²SCAN's band edge and HSE06's. One of the runs for each of O on Na (3−) and O on Ca (4−) gave no usable energy, so a cheaper form may have been missed."]}, "run_times": {"this_property": ["Our DFT code, r²SCAN single point, 2 runs (70 atoms): 6 s (15 k-points) and 23 s (63 k-points) on 16 vCPUs (AMD EPYC).", "Our DFT code, r²SCAN single point with band energies, 4 runs (70 atoms): from 25 s (15 k-points, bands at 30 k-points) to 36 s (15 k-points, bands at 59 k-points) on 16 vCPUs, summing to 1.9 min.", "Our DFT code, HSE06 single point with band energies (70 atoms, 9 k-points, bands at 4 k-points): 3.7 min on 32 vCPUs (Intel Xeon).", "Our DFT code, r²SCAN DFPT Γ-point phonons, permittivity and Born charges with their ground state (70 atoms, 15 k-points, further k-points of its own for the field's response): 3.0 min on 16 vCPUs (Intel Xeon).", "pydefect, finite-size charge corrections, 840 runs: 1 to 4 s each on 4 vCPUs, summing to 30 min.", "Our DFT code, r²SCAN DFPT permittivity and Born charges with their ground state (70 atoms, 15 k-points, further k-points of its own for the field's response): 40 s on 16 vCPUs (Intel Xeon).", "Our DFT code, RPA@r²SCAN dielectric matrix at one q-point with its ground state (70 atoms, 1 k-point, 3,525 empty bands, 100 eV screening cutoff): 2.9 min on 16 vCPUs (Intel Xeon).", "Our DFT code, DD-RSH-CAM single point (70 atoms, 9 k-points): 3.1 min on 32 vCPUs (Intel Xeon).", "Our DFT code, DD-RSH-CAM's screened stand-in single point with band energies (70 atoms, 9 k-points, bands at 4 k-points): 4.8 min on 32 vCPUs (Intel Xeon).", "Its runs, timed or not, include those on the perfect crystal, and any on an element, but not those behind its hull of competing phases."]}}